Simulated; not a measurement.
{"formula": "SmAu2Al2", "space_group": "P4/nmm", "property": "electric field gradients and quadrupole couplings", "method": {"name": "r²SCAN", "program": "our DFT code", "known_error": "These runs use's own PAW data, which differ from the ground state's."}, "notes": ["The gradients are for atoms at rest. Vzz is the tensor's principal value of largest size. A coupling is the size of eQVzz/h, for the isotope's tabulated quadrupole moment Q (Stone, IAEA, INDC(NDS)-0833, 2021). A site's number counts its element's sites in the structure's order.", "Spin–orbit coupling is left out, which can move the gradients at and beside Au. In our tests it moved some heavy elements' by next to nothing, and Bi's in Bi₂Se₃ by over half.", "In our tests on five metals of lanthanides with 4f in the core, each relaxed in both codes, our DFT code's and VASP's gradients at atoms other than the lanthanide and Pt differed by up to a quarter, and small ones and their asymmetries by more.", "Any hyperfine field from the 4f moments of Sm is left out.", "The remaining notes are on the crystal's structure and ground state.", "Sm is calculated as trivalent, with its 4f electrons held in the core, so their moment and levels are left out. Its PAW file is pslibrary's, regenerated with an added f projector that was set by agreement with VASP.", "The ground state's values with spin–orbit coupling are our DFT code's without it, plus the changes that VASP finds in r²SCAN, since our DFT code can't add it with our PAW files that hold 4f electrons in the core."], "caution": "Some of these results are doubtful; see the notes after them.", "structure": {"origin_choice": 2, "cell": {"a": 4.357, "c": 10.449}, "sites": [["Sm", "2c", 0.25, 0.25, 0.2492], ["Au", "2a", 0.75, 0.25, 0], ["Au", "2c", 0.25, 0.25, 0.6316], ["Al", "2b", 0.75, 0.25, 0.5], ["Al", "2c", 0.25, 0.25, 0.8688]], "relaxed_in": "r²SCAN", "starting_structure": "a calculated one from the Materials Project"}, "values": {"sites": {"Sm": {"Vzz_1e21_V_per_m2": null}, "Au1": {"Vzz_1e21_V_per_m2": -12.1, "asymmetry": 0.0, "Vzz_axis": "along c", "isotope": "197Au", "quadrupole_coupling_size_MHz": 160, "highest_NQR_line_MHz": 80.1}, "Au2": {"Vzz_1e21_V_per_m2": 7.59, "asymmetry": 0.0, "Vzz_axis": "along c (towards a neighbouring Al)", "isotope": "197Au", "quadrupole_coupling_size_MHz": 100, "highest_NQR_line_MHz": 50.2}, "Al1": {"Vzz_1e21_V_per_m2": -0.5, "asymmetry": 0.0, "isotope": "27Al", "quadrupole_coupling_size_MHz": 1.78, "highest_NQR_line_MHz": 0.534}, "Al2": {"Vzz_1e21_V_per_m2": -0.08, "asymmetry": 0.0, "isotope": "27Al", "quadrupole_coupling_size_MHz": 0.29, "highest_NQR_line_MHz": 0.087}}}, "ground_state": {"method": "r²SCAN", "program": "our DFT code", "energy_above_hull_meV_per_atom": 0, "magnetic_order_without_4f_moments": "none"}, "notes_on_the_results": {"notes": ["In 10²¹ V/m², Vzz comes out as +6.17 (asymmetry 0.00) at Sm. That isn't given as a value, since the 4f electrons are frozen as a round shell, which leaves out their own gradient.", "By Löwdin's projections in our DFT code, Au1's d orbitals hold 9.59 electrons, and dxy + dx²−y² − (dxz + dyz)/2 − dz² is +0.02, with z along the axis of Vzz; Au2's d orbitals hold 9.53 electrons, and dxy + dx²−y² − (dxz + dyz)/2 − dz² is 0.00, with z along the axis of Vzz. These counts move charge from anions to cations, so they compare only between sites with like neighbours, and to about 0.03 electron. A positive imbalance makes Vzz more positive, but uneven p orbitals, which aren't counted, often outweigh it.", "The gradient at Au1 and Au2 is less sure than the known error says. Those of linear gold(I) were 11 to 38% too small, and those of square-planar gold(III) up to 1.9 mm/s off, most of all where the measured one is near zero.", "At Al1 and Al2, a coarser mesh of k-points may change the gradient by up to a quarter, or by 0.04 × 10²¹ V/m² where it is small."]}, "run_times": {"this_property": ["Our DFT code, r²SCAN single point with electric field gradients (10 atoms, 1,960 k-points): 57 s on 4 vCPUs (Intel Xeon).", "Our DFT code, r²SCAN single point with electric field gradients on a coarser k-mesh as a check (10 atoms, 968 k-points): 90 s on 4 vCPUs (Intel Xeon).", "Our DFT code, r²SCAN single point (10 atoms, 432 k-points): 32 s on 4 vCPUs (Intel Xeon).", "Together these used 12 vCPU-minutes."]}}